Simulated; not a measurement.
{"film": "amorphous MgAl₂O₄", "gas": "HF", "bond": "Mg–O", "reaction": "Mg–O + HF → Mg–F + H–O", "method": "Plane-wave PAW DFT in VASP 6.6.1, at Γ, in fixed periodic cells with one molecule and no spin. The learned potential PET-MAD, with D3(BJ), proposed paths from each bond's roomiest sides, chose the bonds that DFT repeats, and chose the optimiser's steps. r²SCAN+rVV10 converged every minimum and saddle on its own forces at 400 eV, and relaxed down both sides of each saddle. Vibrations, and the energies that an outcome or a doubt quotes, are also at those settings. The other energies are single points at those structures, at 600 eV and with harder PAW datasets for most non-metals, in r²SCAN+rVV10, r²SCAN, rev-vdW-DF2 and PBE0-D3(BJ), of which the last three may prefer other structures. The top and the products were also tried as a triplet and with opposed spins, in r²SCAN+rVV10.", "cells": "The film is modelled by 6 periodic cells, with no surface, which were chosen from 8 for a low energy and a wide gap. First the learned potential PET-MAD-S 1.6 quenched them from the melt at a median of about 60 K/ps, with springs to keep hot anions from pairing. r²SCAN, in an earlier build of our DFT code, then aged each by keeping whichever of over 100 local disturbances lowered it, and r²SCAN+rVV10 relaxed it to zero stress. This record uses 3 of them, with their atoms relaxed again in VASP.", "atoms_in_a_cell": {"Al": 30, "Mg": 15, "O": 60}, "check_against_measurements": "These reactions missed our check against the literature, which is thin, and covers only H₂O and H₂ at Si–O, Ge–O, Si–Si and Si–N. With zero-point energies, r²SCAN+rVV10's lowest energies of reaction were 0.5 to 1.6 eV under four measured enthalpies, in silica, a sodium silicate and amorphous silicon, with one sign right. That mean error of 1.1 eV, or 530% of their size, misses both our first mark of 35% and the looser 0.3 eV that replaced it. Looking afterwards, we found each measured value between our lowest and typical ones, so these quickly made cells' most strained bonds are probably weaker than those that such measurements see. Only two of three measured orders were right, as H₂ came out harder to free from silicon than from its nitride. Two barriers met their mark of 25% on average, which says little: H₂'s release from silicon was 36% too high, and SiO₂'s typical barrier for H₂O matched a value that a model only extrapolates from the growth of cracks.", "known_errors": "In 14 such reactions of small molecules, all four functionals put the top too low against CCSD(T), by 0.16 to 0.23 eV on average (12 to 18%). So their agreement doesn't bound the error, and a rate may be 10³ to 10⁴ times too high at 25 °C, though tunnelling would raise the true one. Their energies of reaction were 0.03 to 0.05 eV off (4 to 8%). At 26 bonds in films, none of them a sulphide or selenide, our second DFT code agreed in r²SCAN+rVV10 to about 0.01 eV (1 to 2%). So did a 2×2×2 mesh, but for In₂O₃ and silicon's Si–Si, where it was 0.05 to 0.08 eV higher (3 to 13%). The search can miss the molecule's lowest pose near a bond, which leaves a barrier too low. The rest is by the learned potential. In a cell twice as wide, tops moved by 0.05 eV on average (3%) and products by 0.08 eV (13%), mostly down. The choice of random bonds leaves a typical value unsure by about 0.2 eV (11% of a top, and 27% of an energy of reaction), and a lowest value depends on these cells' few most strained bonds. The search is less sure in a film with a metal. In three of six such cases, twice the effort found a top or products 0.3 to 0.4 eV lower (about half the lowest values' mean size). It moved medians by up to 0.4 eV (45% of their mean size) for H₂O, and by up to 1.9 eV (160%) for HBr in Al₂O₃, so a large molecule's typical values in a dense film mean little.", "definitions": "The molecule H–Y splits across one of the film's bonds M–X, to give M–Y and X–H. Here M is Mg, X is O, and Y is the molecule's F. At a metal, Y usually ends among several cations, of which M is only one and needn't be the nearest, so a film's different bonds can give much the same products. Energies over the free gas include the strain of making room in a cell of fixed volume, which a surface would spare, and which can outweigh the bonds' own energies in a dense film or for a large molecule. The molecule reacts alone, inside the film. A second molecule, a surface, a charge or a radical can lower the barrier greatly. Other reactions, as where H goes to an atom that isn't bonded to M, weren't searched, and may be easier or end lower. These products too may lie lower once they have moved further apart. The top is the path's highest saddle, and the barrier counts from the lowest minimum found before it, which is usually the intact molecule near the bond or bound to M. Its way through the film to that minimum isn't included, and may be the slower step. The potential also proposed other forms of the molecule and of the products near the path's two ends, and the ways between those and the path weren't followed. The energy of reaction is that of the products' lowest form found. Where the film relaxed lower once the gas was taken away, energies count from that. Rates are for one bond, by harmonic transition-state theory, with no tunnelling or back reaction. Only the molecule, M, X and X's own H vibrate, none more softly than 60 cm⁻¹. A prefactor goes with the barrier as given, and so holds the zero-point term. The rate at 1 bar is the rate once there times the chance that a molecule is there, in equilibrium with an ideal gas, and free energies have each gas at 1 bar. The film needn't last at these temperatures.", "search": "The cells have 213 such bonds. The potential searched 24 at random, and 24 more whose tops or products were their cell's lowest in a quicker look at the rest. At the random ones it found the molecule splitting at another bond first at 9, the molecule falling apart once it was put there at 9, products that didn't last at 4 and a saddle at 2. Those counts aren't DFT's.", "summary_eV": {"the lowest top over the free gas": {"r²SCAN+rVV10": -0.5, "r²SCAN": -0.31, "rev-vdW-DF2": -0.36, "PBE0-D3(BJ)": -0.36, "note": "Of the 6 bonds studied, the molecule falls apart from a start with the bond already open at 1 and falls apart with no barrier once it's put there at 3. The lowest start from which it falls apart lies about 0.3 eV over the free gas, in r²SCAN+rVV10. By the potential, the molecule splits at another bond first at 9 of 24 random bonds, so it may have easier ways to react. M and X stay bonded."}, "the barrier at the bond with the lowest top": {"r²SCAN+rVV10": 0.12, "r²SCAN": 0.12, "rev-vdW-DF2": 0.12, "PBE0-D3(BJ)": 0.12, "note": "Of the 6 bonds studied, the molecule falls apart from a start with the bond already open at 1 and falls apart with no barrier once it's put there at 3. By the potential, the molecule splits at another bond first at 9 of 24 random bonds, so it may have easier ways to react. M and X stay bonded."}, "the lowest energy of reaction": {"r²SCAN+rVV10": -1.93, "r²SCAN": -1.73, "rev-vdW-DF2": -1.65, "PBE0-D3(BJ)": -1.73, "note": "M and X stay bonded. With the gas taken from the path's start, the film relaxes to a form 0.51 eV over its first, so energies over the bare film may be too high by as much."}, "a typical top over the free gas": {"note": "Of the 3 typical bonds studied, the molecule falls apart from a start with the bond already open at 1 and falls apart with no barrier once it's put there at 2."}, "a typical barrier": {"note": "None is given at a metal, where it would mostly measure dragging a bound molecule from another cation to a crowded bond."}, "a typical energy of reaction": {"r²SCAN+rVV10": -0.87, "r²SCAN": -0.69, "rev-vdW-DF2": -0.55, "PBE0-D3(BJ)": -0.76, "note": "It's over 3 bonds. The potential found a path of this reaction's own at only 11 of 24 random bonds."}}, "methods_agree_on": {"the sign of the lowest energy of reaction": true, "the sign of a typical energy of reaction": true, "the order of the bonds' tops": true, "the order of their energies of reaction": false}, "bonds": [{"cell": 1, "atoms_M_and_X": [45, 101], "chosen_for": "being typical", "outcome": "With the bond already open, the molecule falls apart. It was let go from a structure that the potential had relaxed with the molecule held together, which is no minimum, and which r²SCAN+rVV10 at 400 eV puts about 0.6 eV over the free gas. The products' lowest form is 0.38 eV under the path's own end.", "over_the_free_gas_and_the_bare_film_eV": {"products": {"r²SCAN+rVV10": -0.9, "r²SCAN": -0.71, "rev-vdW-DF2": -0.56, "PBE0-D3(BJ)": -0.77}}, "r²SCAN+rVV10": {"zero-point_energies_to_add_eV": {"products": 0.11}, "bare_film": {"M's_neighbours_Å": "O 1.98, O 2.00, O 2.05, O 2.13, O 2.20", "X's_neighbours_Å": "Al 1.73, Al 1.91, Mg 2.04, Mg 2.20", "angles_at_X_from_M_degrees": [90, 95, 106], "distances_Å": {"M–X": 2.2}, "Bader_charges": {"M": 1.68, "X": -1.67}, "gap_at_Γ_eV": {"r²SCAN+rVV10": 4.18, "PBE0-D3(BJ)": 6.05}}, "products": {"distances_Å": {"M–X": 3.1, "M–Y": 2.09, "Y–H": 3.6, "X–H": 0.98}, "Bader_charges": {"M": 1.69, "X": -1.49, "Y": -0.91, "H": 0.62}, "Y's_neighbours_Å": "Al 1.98, Mg 2.09, Mg 2.36", "other_bonds_changed": {"made": {"Al–F(Y)": 1, "Mg–F(Y)": 1}, "parted": {"Mg–O": 1}}, "gap_at_Γ_eV": {"r²SCAN+rVV10": 4.16, "PBE0-D3(BJ)": 6.04}}, "atoms_about_M_in_the_products_Å": "Mg(M) 0.00 0.00 0.00; O 1.35 -1.33 -0.66; O 1.58 1.14 0.61; O -1.19 1.60 0.40; O -1.33 -1.56 -0.12; F(Y) 0.39 1.24 -1.63; O -0.56 -0.85 2.29; Mg 2.85 -0.39 0.37; Al -1.05 -2.27 1.47; Al 2.02 2.15 -0.96; O(X) -1.96 -0.22 -2.39; Mg -2.92 1.01 -0.71; Al -0.97 3.07 -0.55; Al -2.51 -1.93 -1.42; O 2.88 0.71 -1.86; O 1.02 -0.71 -3.31; Al -0.60 -0.15 -3.59; O 0.70 3.55 -0.67; O -2.04 2.61 -2.00; O -1.12 -2.98 -2.32; H(H) -2.80 0.08 -2.81; O -3.92 -0.80 -0.81; Mg 1.78 1.25 -3.54; O -0.23 1.50 -4.11; O 2.07 3.12 -2.74; Al -1.12 2.93 -3.51; O -1.34 -1.12 -4.89; O -3.58 -2.41 -2.90; O -4.54 1.43 -2.09; Al -2.78 -2.19 -4.48; O -5.61 -0.29 -3.44", "rates": {"25 °C": {"free_energy_of_reaction_eV": -0.36}, "400 °C": {"free_energy_of_reaction_eV": 0.22}, "900 °C": {"free_energy_of_reaction_eV": 0.98}}}}, {"cell": 2, "atoms_M_and_X": [32, 65], "chosen_for": "being typical", "outcome": "Once put beside the bond, the molecule falls apart with no barrier. It was let go from a structure that the potential had relaxed with the molecule held together, which is no minimum, and which r²SCAN+rVV10 at 400 eV puts about 0.4 eV over the free gas. The products' lowest form is 0.37 eV under the path's own end.", "over_the_free_gas_and_the_bare_film_eV": {"products": {"r²SCAN+rVV10": -0.94, "r²SCAN": -0.76, "rev-vdW-DF2": -0.69, "PBE0-D3(BJ)": -0.83}}, "r²SCAN+rVV10": {"zero-point_energies_to_add_eV": {"products": 0.13}, "bare_film": {"M's_neighbours_Å": "O 1.97, O 2.01, O 2.05, O 2.09", "X's_neighbours_Å": "Al 1.80, Mg 2.06, Mg 2.09, Al 2.22", "angles_at_X_from_M_degrees": [84, 102, 129], "distances_Å": {"M–X": 2.09}, "Bader_charges": {"M": 1.69, "X": -1.66}, "gap_at_Γ_eV": {"r²SCAN+rVV10": 4.19, "PBE0-D3(BJ)": 6.06}}, "products": {"distances_Å": {"M–X": 2.88, "M–Y": 2.0, "Y–H": 3.23, "X–H": 0.99}, "Bader_charges": {"M": 1.7, "X": -1.53, "Y": -0.9, "H": 0.62}, "Y's_neighbours_Å": "Mg 2.00, Al 2.02", "other_bonds_changed": {"made": {"Al–F(Y)": 1}}, "gap_at_Γ_eV": {"r²SCAN+rVV10": 4.26, "PBE0-D3(BJ)": 6.12}}, "atoms_about_M_in_the_products_Å": "Mg(M) 0.00 0.00 0.00; O 1.37 1.45 0.03; F(Y) -1.68 0.07 -1.08; O 0.47 -1.87 -0.55; O -0.03 -0.28 2.02; O 0.43 1.12 -2.60; O(X) -2.67 0.04 1.07; O -1.09 2.71 -0.68; Al -1.64 -1.09 2.48; O -1.66 -2.55 1.12; Mg -2.56 2.19 0.58; Al -0.84 2.32 -2.42; Al -3.43 -0.74 -0.46; O -2.73 -2.22 -1.15; H(H) -3.49 0.25 1.59; O -1.99 0.24 3.64; O -2.16 1.72 -3.45; Mg -2.90 -0.17 -3.41; O -4.29 0.12 -1.82; O -3.26 -1.99 3.01; O -4.52 1.82 0.36; O -4.87 -1.46 0.44; Al -3.59 0.76 3.86; O -3.69 2.35 3.10; O -4.82 0.20 2.65; Al -4.81 -1.55 2.19; Al -5.19 2.04 1.99", "rates": {"25 °C": {"free_energy_of_reaction_eV": -0.39}, "400 °C": {"free_energy_of_reaction_eV": 0.2}, "900 °C": {"free_energy_of_reaction_eV": 0.98}}}}, {"cell": 2, "atoms_M_and_X": [34, 103], "chosen_for": "low products", "outcome": "Once put beside the bond, the molecule falls apart with no barrier. It was let go from a structure that the potential had relaxed with the molecule held together, which is no minimum, and which r²SCAN+rVV10 at 400 eV puts about 0.3 eV over the free gas. M and X stay bonded in the products.", "over_the_free_gas_and_the_bare_film_eV": {"products": {"r²SCAN+rVV10": -1.93, "r²SCAN": -1.73, "rev-vdW-DF2": -1.65, "PBE0-D3(BJ)": -1.73}}, "r²SCAN+rVV10": {"zero-point_energies_to_add_eV": {"products": 0.13}, "bare_film": {"M's_neighbours_Å": "O 2.02, O 2.04, O 2.06, O 2.12, O 2.42", "X's_neighbours_Å": "Al 1.77, Mg 2.00, Mg 2.09, Mg 2.12", "angles_at_X_from_M_degrees": [83, 88, 128], "distances_Å": {"M–X": 2.12}, "Bader_charges": {"M": 1.7, "X": -1.65}, "gap_at_Γ_eV": {"r²SCAN+rVV10": 4.19, "PBE0-D3(BJ)": 6.06}}, "products": {"distances_Å": {"M–X": 2.23, "M–Y": 1.91, "Y–H": 2.69, "X–H": 0.98}, "Bader_charges": {"M": 1.7, "X": -1.5, "Y": -0.9, "H": 0.63}, "Y's_neighbours_Å": "Mg 1.91, Mg 1.97, Al 2.16, Al 2.32", "other_bonds_changed": {"made": {"Al–F(Y)": 1, "Al–O": 1, "Mg–O": 1, "Mg–F(Y)": 1}, "parted": {"Al–O": 1, "Mg–O": 1, "Mg–O(X)": 1}}, "gap_at_Γ_eV": {"r²SCAN+rVV10": 4.33, "PBE0-D3(BJ)": 6.19}}, "atoms_about_M_in_the_products_Å": "Mg(M) 0.00 0.00 0.00; F(Y) -0.68 0.24 1.77; O 1.37 0.52 -1.33; O 0.28 -2.05 -0.07; O -2.03 -0.20 -0.46; O(X) -0.53 2.17 0.03; O 2.11 0.58 1.21; H(H) 0.13 2.54 0.65; Al -2.72 -0.14 1.15; Mg 0.25 2.37 -1.85; O 0.43 -1.88 2.84; Al -2.21 2.68 0.53; O -2.32 -1.66 2.09; Mg -0.48 1.61 3.17; O -2.81 1.57 1.72; Al -1.10 -1.37 3.40; O 1.73 3.63 -1.30; O 0.08 3.55 2.36; O -1.28 0.12 4.21; O -3.19 2.92 -0.89; O -1.09 3.66 -2.44; O -2.12 4.39 0.85; Al -0.57 4.86 1.40", "rates": {"25 °C": {"free_energy_of_reaction_eV": -1.38}, "400 °C": {"free_energy_of_reaction_eV": -0.78}, "900 °C": {"free_energy_of_reaction_eV": -0.01}}}, "doubts": ["Some of these results are doubtful; see the notes after them."], "notes_on_the_results": {"doubts": ["With the gas taken from the path's start, the film relaxes to a form 0.51 eV over its first, so energies over the bare film may be too high by as much."]}}, {"cell": 2, "atoms_M_and_X": [45, 93], "chosen_for": "a low top", "outcome": "The path has one saddle. The barrier counts from another minimum of the molecule's, which lies 0.07 eV under the path's start. The molecule rests on another atom than M, and the barrier includes its move from there, where it may split more easily. With the rest of the film held, the reacting atoms have no unstable vibration at the top, so their softest stands in for it, and any rate is rougher. M and X stay bonded in the products.", "over_the_free_gas_and_the_bare_film_eV": {"before the top": {"r²SCAN+rVV10": -0.62, "r²SCAN": -0.43, "rev-vdW-DF2": -0.48, "PBE0-D3(BJ)": -0.48}, "top": {"r²SCAN+rVV10": -0.37, "r²SCAN": -0.17, "rev-vdW-DF2": -0.27, "PBE0-D3(BJ)": -0.2}, "products": {"r²SCAN+rVV10": -0.79, "r²SCAN": -0.6, "rev-vdW-DF2": -0.6, "PBE0-D3(BJ)": -0.63}}, "barrier_eV": {"r²SCAN+rVV10": 0.25, "r²SCAN": 0.26, "rev-vdW-DF2": 0.2, "PBE0-D3(BJ)": 0.28}, "r²SCAN+rVV10": {"zero-point_energies_to_add_eV": {"before the top": 0.06, "top": 0.0, "products": 0.11}, "bare_film": {"M's_neighbours_Å": "O 1.96, O 2.01, O 2.03, O 2.09, O 2.55", "X's_neighbours_Å": "Al 1.75, Al 1.77, Mg 1.96", "angles_at_X_from_M_degrees": [109, 133], "distances_Å": {"M–X": 1.96}, "Bader_charges": {"M": 1.69, "X": -1.66}, "gap_at_Γ_eV": {"r²SCAN+rVV10": 4.19, "PBE0-D3(BJ)": 6.06}}, "before the top": {"distances_Å": {"M–X": 1.98, "M–Y": 3.5, "Y–H": 1.03, "X–H": 2.74}, "Bader_charges": {"M": 1.69, "X": -1.65, "Y": -0.82, "H": 0.71}, "Y's_neighbours_Å": "H 1.03, Mg 2.26", "other_bonds_changed": {"made": {"Mg–F(Y)": 1}}, "gap_at_Γ_eV": {"r²SCAN+rVV10": 4.31, "PBE0-D3(BJ)": 6.17}}, "top": {"distances_Å": {"M–X": 2.1, "M–Y": 2.58, "Y–H": 1.11, "X–H": 1.29}, "Bader_charges": {"M": 1.7, "X": -1.6, "Y": -0.83, "H": 0.7}, "other_bonds_changed": {"made": {"Al–F(Y)": 1}}, "gap_at_Γ_eV": {"r²SCAN+rVV10": 4.24, "PBE0-D3(BJ)": 6.1}}, "products": {"distances_Å": {"M–X": 2.14, "M–Y": 2.03, "Y–H": 2.25, "X–H": 0.98}, "Bader_charges": {"M": 1.7, "X": -1.52, "Y": -0.89, "H": 0.66}, "Y's_neighbours_Å": "Al 1.79, Mg 2.03", "other_bonds_changed": {"made": {"Al–F(Y)": 1}}, "gap_at_Γ_eV": {"r²SCAN+rVV10": 4.01, "PBE0-D3(BJ)": 5.88}}, "atoms_about_M_at_the_top_Å": "Mg(M) 0.00 0.00 0.00; O 1.54 0.89 0.88; O -1.91 -0.36 0.51; O(X) -0.39 0.44 -2.01; O 1.34 -1.58 -0.53; H(H) -0.92 -0.73 -1.86; O -0.88 1.78 1.42; F(Y) -1.12 -1.77 -1.51; Al -2.48 1.37 0.66; Al -0.93 2.16 -1.96; O 0.45 2.92 -1.13; Al 0.35 -3.19 -0.90; O -2.29 2.37 -0.85; Al 0.57 0.22 -3.59; O 2.15 -0.27 -2.97; O 0.96 -2.92 -2.62; O -0.98 -4.32 -0.96; O -1.38 2.48 -3.62; O -0.25 -0.90 -4.57", "rates": {"25 °C": {"log10_prefactor_per_s": 13.3, "log10_rate_once_there_per_s": 9.1, "log10_rate_at_1_bar_per_s": 9.1, "its_range_over_the_methods": [8.3, 9.7], "free_energy_of_reaction_eV": -0.26}, "400 °C": {"log10_prefactor_per_s": 12.9, "log10_rate_once_there_per_s": 11.1, "log10_rate_at_1_bar_per_s": 8.0, "its_range_over_the_methods": [6.5, 8.0], "free_energy_of_reaction_eV": 0.32}, "900 °C": {"log10_prefactor_per_s": 12.8, "log10_rate_once_there_per_s": 11.8, "log10_rate_at_1_bar_per_s": 6.9, "its_range_over_the_methods": [6.0, 6.9], "free_energy_of_reaction_eV": 1.07}}}}, {"cell": 2, "atoms_M_and_X": [45, 105], "chosen_for": "a low top", "outcome": "The path has one saddle. The molecule rests on another atom than M, and the barrier includes its move from there, where it may split more easily. The products' lowest form is 0.06 eV under the path's own end. M and X stay bonded in the products.", "over_the_free_gas_and_the_bare_film_eV": {"before the top": {"r²SCAN+rVV10": -0.62, "r²SCAN": -0.43, "rev-vdW-DF2": -0.48, "PBE0-D3(BJ)": -0.48}, "top": {"r²SCAN+rVV10": -0.5, "r²SCAN": -0.31, "rev-vdW-DF2": -0.36, "PBE0-D3(BJ)": -0.36}, "products": {"r²SCAN+rVV10": -1.07, "r²SCAN": -0.88, "rev-vdW-DF2": -0.89, "PBE0-D3(BJ)": -0.93}}, "barrier_eV": {"r²SCAN+rVV10": 0.12, "r²SCAN": 0.12, "rev-vdW-DF2": 0.12, "PBE0-D3(BJ)": 0.12}, "r²SCAN+rVV10": {"zero-point_energies_to_add_eV": {"before the top": 0.05, "top": 0.05, "products": 0.1}, "top's_imaginary_wavenumber_with_the_rest_of_the_film_held_per_cm": 48, "bare_film": {"M's_neighbours_Å": "O 1.96, O 2.01, O 2.03, O 2.09, O 2.55", "X's_neighbours_Å": "Al 1.76, Al 1.85, Mg 2.01", "angles_at_X_from_M_degrees": [98, 151], "distances_Å": {"M–X": 2.01}, "Bader_charges": {"M": 1.69, "X": -1.66}, "gap_at_Γ_eV": {"r²SCAN+rVV10": 4.19, "PBE0-D3(BJ)": 6.06}}, "before the top": {"distances_Å": {"M–X": 2.08, "M–Y": 3.5, "Y–H": 1.02, "X–H": 1.43}, "Bader_charges": {"M": 1.69, "X": -1.62, "Y": -0.82, "H": 0.72}, "Y's_neighbours_Å": "H 1.02, Mg 2.28", "other_bonds_changed": {"made": {"Mg–F(Y)": 1}}, "gap_at_Γ_eV": {"r²SCAN+rVV10": 4.3, "PBE0-D3(BJ)": 6.16}}, "top": {"distances_Å": {"M–X": 2.1, "M–Y": 2.86, "Y–H": 1.02, "X–H": 1.39}, "Bader_charges": {"M": 1.69, "X": -1.62, "Y": -0.83, "H": 0.71}, "gap_at_Γ_eV": {"r²SCAN+rVV10": 4.29, "PBE0-D3(BJ)": 6.15}}, "products": {"distances_Å": {"M–X": 2.22, "M–Y": 1.97, "Y–H": 3.02, "X–H": 1.04}, "Bader_charges": {"M": 1.7, "X": -1.55, "Y": -0.89, "H": 0.63}, "Y's_neighbours_Å": "Al 1.80, Mg 1.97", "other_bonds_changed": {"made": {"Al–F(Y)": 1}}, "gap_at_Γ_eV": {"r²SCAN+rVV10": 4.34, "PBE0-D3(BJ)": 6.2}}, "atoms_about_M_at_the_top_Å": "Mg(M) 0.00 0.00 0.00; O -0.31 0.58 -1.86; O 1.51 0.85 0.98; O(X) -2.00 -0.49 0.41; O 1.24 -1.67 -0.38; H(H) -1.85 -1.21 -0.77; O -0.93 1.62 1.48; F(Y) -1.56 -1.91 -1.45; Al -2.54 1.30 0.71; Mg 0.67 2.72 1.01; Al 0.40 -3.36 -0.74; Al -3.21 -1.60 1.13; O 0.84 -2.94 -2.47; O -2.23 -2.92 1.86; O -4.27 0.78 0.52; O -0.99 -4.42 -0.82; O -4.30 -2.63 0.11; O -1.75 -3.76 -3.75", "rates": {"25 °C": {"log10_prefactor_per_s": 12.6, "log10_rate_once_there_per_s": 10.5, "log10_rate_at_1_bar_per_s": 10.5, "its_range_over_the_methods": [9.9, 10.5], "free_energy_of_reaction_eV": -0.54}, "400 °C": {"log10_prefactor_per_s": 12.6, "log10_rate_once_there_per_s": 11.7, "log10_rate_at_1_bar_per_s": 8.7, "its_range_over_the_methods": [7.3, 8.7], "free_energy_of_reaction_eV": 0.07}, "900 °C": {"log10_prefactor_per_s": 12.6, "log10_rate_once_there_per_s": 12.1, "log10_rate_at_1_bar_per_s": 7.3, "its_range_over_the_methods": [6.5, 7.3], "free_energy_of_reaction_eV": 0.87}}}}, {"cell": 3, "atoms_M_and_X": [45, 51], "chosen_for": "being typical", "outcome": "Once put beside the bond, the molecule falls apart with no barrier. It was let go from a structure that the potential had relaxed with the molecule held together, which is no minimum, and which r²SCAN+rVV10 at 400 eV puts about 0.8 eV over the free gas. The products' lowest form is 0.14 eV under the path's own end.", "over_the_free_gas_and_the_bare_film_eV": {"products": {"r²SCAN+rVV10": -0.78, "r²SCAN": -0.61, "rev-vdW-DF2": -0.39, "PBE0-D3(BJ)": -0.69}}, "r²SCAN+rVV10": {"zero-point_energies_to_add_eV": {"products": 0.12}, "bare_film": {"M's_neighbours_Å": "O 2.05, O 2.06, O 2.09, O 2.14, O 2.18, O 2.32", "X's_neighbours_Å": "Al 1.81, Al 1.81, Mg 2.06, Mg 2.32", "angles_at_X_from_M_degrees": [84, 91, 134], "distances_Å": {"M–X": 2.32}, "Bader_charges": {"M": 1.7, "X": -1.68}, "gap_at_Γ_eV": {"r²SCAN+rVV10": 3.99, "PBE0-D3(BJ)": 5.84}}, "products": {"distances_Å": {"M–X": 3.06, "M–Y": 2.18, "Y–H": 3.19, "X–H": 1.0}, "Bader_charges": {"M": 1.7, "X": -1.54, "Y": -0.91, "H": 0.65}, "Y's_neighbours_Å": "Al 1.94, Mg 2.18, Mg 2.20, Mg 2.54", "other_bonds_changed": {"made": {"Al–F(Y)": 1, "Mg–F(Y)": 1}}, "gap_at_Γ_eV": {"r²SCAN+rVV10": 4.07, "PBE0-D3(BJ)": 5.92}}, "atoms_about_M_in_the_products_Å": "Mg(M) 0.00 0.00 0.00; O -1.06 1.66 -0.52; O -1.06 -1.79 0.27; O 1.83 -0.96 0.42; O -0.99 0.27 1.85; O 0.29 -0.53 -2.03; F(Y) 1.28 1.57 0.80; Al -2.18 -1.03 1.41; Al 2.88 0.51 0.48; Al 1.75 0.31 -2.48; O(X) 2.40 1.43 -1.23; Mg -0.21 3.45 -0.03; O 2.96 -0.92 -2.09; H(H) 3.24 1.65 -1.73; Mg 2.43 3.28 0.02; O 3.50 1.23 2.00; O 4.48 0.09 -0.11; O 1.27 4.15 -1.23; O 1.08 4.13 1.63; O 4.27 3.21 -0.85; O 4.22 1.96 -3.13; Mg 2.35 4.20 -2.90; Al 5.40 2.51 -1.97", "rates": {"25 °C": {"free_energy_of_reaction_eV": -0.24}, "400 °C": {"free_energy_of_reaction_eV": 0.35}, "900 °C": {"free_energy_of_reaction_eV": 1.12}}}}], "run_times": ["r²SCAN+rVV10 relaxation of the film alone, in VASP, 3 runs (105 atoms): 123 to 134 s each on 16 vCPUs (AMD EPYC, Intel Xeon).", "a search for the reaction's paths with the learned potential PET-MAD and D3(BJ), 3 runs (107 atoms): 4,778 to 5,698 s each on 8 vCPUs (AMD EPYC).", "r²SCAN+rVV10 search for the saddle and its two sides, in VASP, with the learned potential PET-MAD choosing the steps, 6 runs (107 atoms): 424 to 1,024 s each on 16 vCPUs (AMD EPYC, Intel Xeon).", "r²SCAN+rVV10 relaxation of the products, in VASP, with the learned potential PET-MAD choosing the steps, 6 runs (107 atoms): 131 to 223 s each on 16 vCPUs (AMD EPYC, Intel Xeon).", "single points in r²SCAN+rVV10, then rev-vdW-DF2, then r²SCAN, then PBE0-D3(BJ), in VASP, 14 runs (2 to 107 atoms): 238 to 1,981 s each on 16 vCPUs (AMD EPYC, Intel Xeon).", "r²SCAN+rVV10 vibrations of the reacting atoms, by finite differences, in VASP, 16 runs (105 to 107 atoms): 457 to 2,183 s each on 16 vCPUs (AMD EPYC, Intel Xeon).", "r²SCAN+rVV10 single points with no spin, opposed spins and as a triplet, in VASP, 8 runs (107 atoms): 392 to 847 s each on 16 vCPUs (AMD EPYC, Intel Xeon).", "r²SCAN+rVV10 relaxation of the film once the gas is taken out, in VASP, with the learned potential PET-MAD choosing the steps, 6 runs (105 atoms): 210 to 462 s each on 16 vCPUs (AMD EPYC, Intel Xeon).", "r²SCAN+rVV10 relaxation and vibrations of the free gas, in VASP (2 atoms): 341 s on 16 vCPUs (Intel Xeon)."]}